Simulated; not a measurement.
{"formula": "HgGa4Sb4Te", "space_group": "R3m", "property": "point defect", "of": {"defect": "Te vacancy"}, "method": {"name": "HSE06 supercell at one k-point, with the atoms held where r²SCAN+rVV10 left them after a search in PBEsol, and corrected for its size", "program": "VASP 6.6.1, with our DFT code for the band gap and the permittivities, our DFT code for the step to the valence-band top, and pydefect 0.10.1 for the correction", "known_error": "Seven anion vacancies' levels were 0.5 eV from measured ones on average. Any check of this hybrid's levels against measurement, here or in the notes, used r²SCAN's step from the supercell's highest filled level to the valence-band top. None was repeated with the hybrid's own step, which is used here. That step is calculated in our DFT code, and is taken to be the same in VASP."}, "notes": ["Only the nearest neighbours are listed, so longer bonds may be left out.", "The remaining notes are on the crystal's structure and ground state.", "Without spin–orbit coupling, a narrow gap in r²SCAN+rVV10 of a compound of Sb, Te, Hg or Tl can be too wide as well as too narrow.", "With spin–orbit coupling a gap in r²SCAN+rVV10 is usually too narrow, so it needn't be nearer the real one than the gap without."], "caution": "Some of these results are doubtful; see the notes after them.", "structure": {"cell": {"a": 4.352, "c": 54.059}, "sites": [["Hg", "3a", 0, 0, 0], ["Ga", "3a", 0, 0, 0.196], ["Ga", "3a", 0, 0, 0.3993], ["Ga", "3a", 0, 0, 0.594], ["Ga", "3a", 0, 0, 0.7976], ["Sb", "3a", 0, 0, 0.0502], ["Sb", "3a", 0, 0, 0.245], ["Sb", "3a", 0, 0, 0.4483], ["Sb", "3a", 0, 0, 0.8466], ["Te", "3a", 0, 0, 0.6425]], "relaxed_in": "r²SCAN+rVV10", "starting_structure": "a calculated one, made by putting other elements into a structure from the Materials Project or the Crystallography Open Database and relaxing it with the learned potential PET-OMat"}, "values": {"host_band_gap_eV": 0.57, "stable_charges": [2, 0, -1, -2], "further_charges_may_be_stable": true, "transition_levels": [{"charges": "+2/0", "above_valence_band_eV": 0.06, "below_conduction_band_eV": 0.52}, {"charges": "0/-1", "above_valence_band_eV": 0.43, "below_conduction_band_eV": 0.14}, {"charges": "-1/-2", "above_valence_band_eV": 0.45, "below_conduction_band_eV": 0.12}]}, "ground_state": {"method": "r²SCAN+rVV10", "program": "our DFT code", "energy_above_hull_meV_per_atom": 15, "magnetic_order": "none"}, "notes_on_the_results": {"notes": ["Charges from +2 to −2 were calculated, in a supercell of 70 atoms whose images lie 11.5 Å apart. There, at one mean-value k-point, away from Γ, VASP relaxed 14 defect structures with PBEsol, and then, with r²SCAN+rVV10, the best at each charge that the defect held. A relaxation stops, often at its first step in the second functional, once it is predicted to gain under 4 meV more in the first or 8 meV in the second, and that gain is counted. One that runs out of steps may have up to 50 meV left. The size correction (after Kumagai and Oba) uses a static permittivity of 15.3 to 15.4 by axis, from our DFT code's perturbation theory with r²SCAN. That functional gives this crystal a direct gap of only 0.22 eV, so the permittivity is a rough one, from a coarse k-mesh that avoids the points of high symmetry.", "VASP then ran HSE06 on four of the defect's structures and on the perfect cell, with the atoms held. Those are the states that were stable in r²SCAN or might become so, and the hybrid hasn't tested any other charge. The valence-band top is the perfect cell's highest level, moved by HSE06's own step from its k-point to the true top, and the gap of 0.6 eV is HSE06's by our DFT code. Spin–orbit coupling is left out, and may narrow that gap by up to a few tenths of an eV. The step from the perfect cell's highest filled level to the valence-band top is 0.25 eV, by two HSE06 runs in our DFT code on r²SCAN+rVV10's structures: the perfect supercell at its one k-point, and the crystal's own cell on a k-mesh. Having only one k-point shifts that level, usually downwards through the exact exchange, and counting the step from it cancels that error.", "As the Fermi level rises through the gap, the defect's charge goes from +2 to 0, then −1, then −2. (+2/0) lies 0.06 eV above the valence-band top and 0.52 eV below the conduction-band bottom. It takes more than one electron at once, and there the charge +1 lies at most 0.06 eV higher (which is what a free hole adds to the charge of 0), so the size of any negative U isn't known. (0/−1) lies 0.43 eV above the valence-band top and 0.14 eV below the conduction-band bottom. (−1/−2) lies 0.45 eV above the valence-band top and 0.12 eV below the conduction-band bottom.", "Counting from the valence-band top, the study from r²SCAN+rVV10's energies, in the same gap, has (0/−1) at 0.20 eV; (−1/−2) at 0.33 eV.", "At a charge of +2, its nearest Ga (at first 2.62 Å away) moves about 0.5 Å outwards, and its 3 nearest Hg (at first 2.83 Å away) move about 0.35 Å outwards. At a charge of 0, one Hg atom nearby moves 1.1 Å towards the site, and then has 2 Hg at 2.78 to 3.19 Å, 2 Te at 2.94 to 3.11 Å and 1 Sb at 3.02 Å, while one other Hg atom moves 1.0 Å towards the site. At a charge of −1, with one unpaired electron, one Hg atom nearby moves 2.0 Å towards the site, and then has 1 Ga at 2.72 Å, 2 Hg at 2.92 to 2.97 Å and 2 Te at 3.21 to 3.24 Å. At a charge of −2, one Hg atom nearby moves 2.0 Å towards the site, and then has 1 Ga at 2.57 Å, 2 Hg at 2.98 to 3.02 Å and 2 Te at 3.09 to 3.12 Å.", "That near the valence-band top, and at so high a charge, (+2/0) may not lie in the gap at all, given the error of the correction for the cell's size. That near the conduction-band bottom, and at so high a charge, (−1/−2) may not lie in the gap at all, given the error of the correction for the cell's size.", "The charge −1 is stable by only 0.01 eV, which is within this method's error, so it may not be stable at all."]}, "run_times": {"this_property": ["Our DFT code, r²SCAN single point, 2 runs (10 atoms): 8 s (49 k-points) and 14 s (169 k-points) on 4 vCPUs (AMD EPYC).", "Our DFT code, r²SCAN single point with band energies, 3 runs (10 atoms, 100 k-points): from 12 s (bands at 3 k-points) to 18 s (bands at 55 k-points) on 4 vCPUs (AMD EPYC), summing to 47 s.", "Our DFT code, HSE06 single point with band energies, 2 runs (10 atoms, 64 k-points, bands at 3 k-points): 2.3 to 2.4 min each on 16 vCPUs (AMD EPYC).", "Our DFT code, r²SCAN single point with band energies (10 atoms, 100 k-points, bands at 4 k-points): 12 s on 4 vCPUs (Intel Xeon 6975P-C).", "Our DFT code, r²SCAN DFPT permittivity and Born charges with their ground state (10 atoms, 25 k-points): 5.8 min on 4 vCPUs (AMD EPYC 9R45).", "Our DFT code, r²SCAN DFPT Γ-point phonons with their ground state (10 atoms, 25 k-points): 52 min on 4 vCPUs (Intel Xeon 6975P-C).", "pydefect, finite-size charge corrections, 18 runs: 2 to 3 s each on 4 vCPUs, summing to 47 s.", "Our DFT code, HSE06 single point of the perfect supercell for the step to the valence-band top (70 atoms, 1 k-point): 95 s on 16 vCPUs (Intel Xeon).", "Our DFT code, HSE06 single point with band edges for the step to the valence-band top (10 atoms, 98 k-points): 71 s on 16 vCPUs (Intel Xeon).", "Its runs, timed or not, include those on the perfect crystal, and the semilocal search for the defect's structures."]}}